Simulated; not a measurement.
{"property": "binding energies and charge levels of a defect pair", "host": "bulk 2H-WS₂", "formula": "WS2", "space_group": "P6_3/mmc", "defect": "N on a site of S next to a vacancy of W", "symbol": "N_S–v_W", "method": "The defects' values and the gaps are calculated by DFT, and not measured. The main ones are the hybrid HSE06's, with r²SCAN's beside them where those were obtained. The program is the DFT code, a plane-wave PAW code, at 420 eV, with one mean-value k-point in each supercell. In every functional the cell is held at the measured lattice, and the host's sites and the distances between them are r²SCAN's. At each charge r²SCAN relaxed many starts in the small cell (sites, bonds made or broken, spins and random moves), and the best of those in the main cell. HSE06 then relaxed the best few at the charges that might be stable, with further starts where a carrier might settle on one atom. Charged cells have Kumagai and Oba's correction (Phys. Rev. B 89, 195205), by our own code, with the static permittivity. Band edges are the perfect crystal's in the same functional, a hybrid's from a coarse mesh plus r²SCAN's change to a fine one, and they aren't shifted to the measured gap. As a check of the size, r²SCAN's lowest structures were relaxed again in the large cell. There is no spin–orbit coupling, dispersion term or vibrational energy. Each run's spin is collinear and fixed. Open shells with no net spin were tried only on dangling bonds in a covalent crystal, or where some moments had turned over by themselves. Holes on separate anions were mostly tried only with parallel spins, so their net spin is undecided.", "known_error": "Against 60 measured levels of pairs, most of them in Si and none a deep one in an oxide, this method's HSE06 missed by 0.09 eV on average and by at most 0.42, so close levels or spins may be in the wrong order, and 14 of the 60 came out metastable or at or beyond a band's edge. Against 18 measured binding energies HSE06 missed by 0.21 eV on average and by at most 0.74, nearly always binding too strongly. Other functionals' values weren't checked against measurements. Levels in wide-gap oxides and nitrides are probably less sure, since they move with the share of exact exchange. The large cell moved about 95% of r²SCAN's levels and bindings by 0.09 eV or less, though it tends to move a layered host's further. Searching 61 defects again, with three times the random moves, found a lower state in HSE06 for 5 of them, by 0.2 to 0.5 eV, and at 7 of 183 stable charges.", "definitions": "The two parts are nearest neighbours of their kinds of site, and an interstitial lies beside its partner or on an atom beside it. A binding energy is the separate parts' energy less the pair's, so it's positive where they attract. At a fixed charge the parts share it in the cheapest way that their counted states allow, which may leave a hole (h⁺) or an electron (e⁻) to the crystal. At a given Fermi level each has its own stable charge, and electrons come and go at that level. A neutral defect is the lowest of its neutral state and its charged ones with their carriers given to the crystal, at the band's edge or self-trapped. Each charge has the lowest sites, shape and spin that were found for it, so a level may join states on unlike sites. Levels are thermodynamic. Stable charges, structures and unlabelled values are HSE06's. A level at or just beyond an edge is of a localised state, and may lie inside the real gap, above all where HSE06's is too narrow. Another functional's values are for the same charges, from its own valence band, and may lie outside its own gap. They're left out where no such state was obtained in it, or its lowest isn't counted. A state isn't counted if a carrier has over 30% of its weight spread on the far half of the atoms, so shallow, hydrogen-like levels are missing, and such a donor or acceptor shows as charged across the gap. Nor is one in which the host breaks down at an extreme charge, by joining its anions with more holes than the parts bring or by further atoms leaving their sites, though most that have a milder charge's shape do count, as do most pairs with v_O at +2. Such states weren't searched in full. A state's energy is its cell's less the perfect cell's, with its electrons exchanged at the valence band's top and no reservoir for its atoms. Its nearest atoms are in Å from its middle. An atom's moment is the spin in its share of the cell, which can be a neighbour's dangling bond's. A small v is a vacancy.", "notes_with_values_in_HSE06_unless_they_name_another_method": ["Some of these results are doubtful; see the notes after them."], "band_gap_eV": {"HSE06": 1.51, "r2SCAN": 1.09}, "binding_energies": {"at_fixed_charge": [{"reaction": "N_S(0) + v_W(0) → N_S–v_W(0)", "binding_eV": {"HSE06": -0.02, "r2SCAN": -0.38, "r2SCAN_in_the_large_cell": -0.42}}, {"reaction": "N_S(-1) + v_W(0) → N_S–v_W(-1)", "binding_eV": {"HSE06": 0.01, "r2SCAN": -0.27, "r2SCAN_in_the_large_cell": -0.3}}, {"reaction": "N_S(-1) + v_W(-1) → N_S–v_W(-2)", "binding_eV": {"HSE06": -0.53, "r2SCAN": -0.62, "r2SCAN_in_the_large_cell": -0.57}}, {"reaction": "N_S(-1) + v_W(-2) → N_S–v_W(-3)", "binding_eV": {"HSE06": -1.01, "r2SCAN": -1.04, "r2SCAN_in_the_large_cell": -0.91}}], "by_fermi_level_in_HSE06": [{"fermi_level": "the valence band's top", "reaction": "N_S(0) + v_W(0) → N_S–v_W(0)", "binding_eV": {"HSE06": -0.02}}, {"fermi_level": "mid-gap", "reaction": "N_S(-1) + v_W(-1) → N_S–v_W(-1) + e⁻", "binding_eV": {"HSE06": -0.5}}, {"fermi_level": "the conduction band's bottom", "reaction": "N_S(-1) + v_W(-3) → N_S–v_W(-3) + e⁻", "binding_eV": {"HSE06": -1.08}}], "between_neutral_defects_in_HSE06": {"binding_eV": {"HSE06": -0.02}, "with_their_carriers_in_the_crystal": []}, "further_apart_in_r2SCAN": {"charge": -1, "about": "Some pairings beyond nearest neighbours, on the nearest pair's kinds of site, each relaxed once at its spin, with no search. A negative energy means that it's bound more strongly.", "pairings": [{"sites_apart_Å": 3.96, "energy_above_the_nearest_pair_eV": {"r2SCAN": -0.45}}, {"sites_apart_Å": 5.06, "energy_above_the_nearest_pair_eV": {"r2SCAN": -0.76}}, {"sites_apart_Å": 5.06, "energy_above_the_nearest_pair_eV": {"r2SCAN": -0.75}}, {"sites_apart_Å": 5.06, "energy_above_the_nearest_pair_eV": {"r2SCAN": -0.73}}]}}, "stable_charges_in_HSE06": [0, -1, -2, -3], "charge_transition_levels": [{"transition": "(0/-1)", "above_valence_band_eV": {"HSE06": 0.2, "r2SCAN": 0.0, "r2SCAN_in_the_large_cell": -0.02}, "below_conduction_band_in_HSE06_eV": 1.31}, {"transition": "(-1/-2)", "above_valence_band_eV": {"HSE06": 0.79, "r2SCAN": 0.45, "r2SCAN_in_the_large_cell": 0.39}, "below_conduction_band_in_HSE06_eV": 0.72}, {"transition": "(-2/-3)", "above_valence_band_eV": {"HSE06": 1.3, "r2SCAN": 1.04, "r2SCAN_in_the_large_cell": 0.91}, "below_conduction_band_in_HSE06_eV": 0.21}], "parts_alone": {"N_S": {"stable_charges_in_HSE06": [0, -1], "charge_transition_levels": [{"transition": "(0/-1)", "above_valence_band_eV": {"HSE06": 0.22, "r2SCAN": 0.11, "r2SCAN_in_the_large_cell": 0.11}, "below_conduction_band_in_HSE06_eV": 1.29}]}, "v_W": {"stable_charges_in_HSE06": [0, -1, -2, -3], "charge_transition_levels": [{"transition": "(0/-1)", "above_valence_band_eV": {"HSE06": 0.25, "r2SCAN": 0.1, "r2SCAN_in_the_large_cell": 0.11}, "below_conduction_band_in_HSE06_eV": 1.26}, {"transition": "(-1/-2)", "above_valence_band_eV": {"HSE06": 0.81, "r2SCAN": 0.62, "r2SCAN_in_the_large_cell": 0.57}, "below_conduction_band_in_HSE06_eV": 0.7}, {"transition": "(-2/-3)", "above_valence_band_eV": {"HSE06": 1.44, "r2SCAN": 1.19, "r2SCAN_in_the_large_cell": 1.1}, "below_conduction_band_in_HSE06_eV": 0.07}]}}, "states": [{"method": "HSE06", "charge": 1, "stable_for_fermi_levels_eV": null, "net_spin_μB": 0, "structure": "One N lies between the sites, with 1 S at 1.81 Å and 2 W at 2.02 to 2.03 Å. A 6-fold site of W is empty, 1.74 Å from the N. A 3-fold site of S is empty, 1.15 Å from the N. The two empty sites are 2.40 Å apart.", "energy_eV": {"HSE06": 10914.085}, "of_which_Kumagai_Oba_correction_eV": -0.139}, {"method": "HSE06", "charge": 0, "stable_for_fermi_levels_eV": [0.0, 0.2], "net_spin_μB": 1, "structure": "One N lies between the sites, with 1 S at 1.79 Å and 2 W at 2.03 to 2.04 Å. A 6-fold site of W is empty, 1.72 Å from the N. A 3-fold site of S is empty, 1.14 Å from the N. The two empty sites are 2.40 Å apart. Its largest moments, in μB, are 0.22 on W, 0.20 on W, 0.20 on W and 0.17 on W.", "energy_eV": {"HSE06": 10913.8}, "of_which_Kumagai_Oba_correction_eV": 0, "nearest_atoms": ["N -0.43 0.26 -0.23", "S -0.44 0.25 -2.02", "W -0.65 2.21 -0.76", "W -2.24 -0.54 -0.76", "S 0.99 -2.46 0.88", "S 1.00 -2.47 -2.21", "S 2.64 0.38 0.89", "S 2.65 0.39 -2.20", "S -2.08 -2.31 0.85", "S 0.96 2.96 0.85", "S -2.15 3.02 0.87", "S -3.70 0.35 0.87", "W 2.54 -3.35 -0.64", "W -0.51 -3.36 -0.66", "W 4.18 -0.52 -0.63", "W 2.66 2.13 -0.66"], "next_state_found": {"method": "HSE06", "higher_by_eV": {"HSE06": 0.21}, "net_spin_μB": 3, "structure": "One N lies between the sites, with 1 S at 1.77 Å and 2 W at 2.02 Å. A 6-fold site of W is empty, 1.80 Å from the N. A 3-fold site of S is empty, 1.02 Å from the N. The two empty sites are 2.40 Å apart. Its largest moments, in μB, are 0.45 on W, 0.44 on W, 0.28 on W, 0.28 on W, 0.18 on N and 0.12 on W."}}, {"method": "HSE06", "charge": -1, "stable_for_fermi_levels_eV": [0.2, 0.79], "net_spin_μB": 2, "structure": "One N lies between the sites, with 1 S at 1.78 Å and 2 W at 2.03 Å. A 6-fold site of W is empty, 1.77 Å from the N. A 3-fold site of S is empty, 1.02 Å from the N. The two empty sites are 2.40 Å apart. Its largest moments, in μB, are 0.38 on W, 0.38 on W, 0.29 on W, 0.29 on W, 0.12 on W and 0.12 on W.", "energy_eV": {"HSE06": 10913.997}, "of_which_Kumagai_Oba_correction_eV": 0.429, "nearest_atoms": ["N -0.45 0.26 -0.15", "S -0.33 0.19 -1.93", "W -0.61 2.19 -0.77", "W -2.20 -0.57 -0.77", "S 1.00 -2.47 0.82", "S 2.64 0.39 0.82", "S 1.01 -2.52 -2.26", "S 2.69 0.41 -2.26", "S -2.08 -2.35 0.83", "S 0.99 3.00 0.83", "S -2.13 3.01 0.84", "S -3.69 0.33 0.84", "W 4.18 -0.49 -0.69", "W 2.52 -3.38 -0.69", "W -0.55 -3.38 -0.71", "W 2.65 2.18 -0.70"], "next_state_found": {"method": "HSE06", "higher_by_eV": {"HSE06": 0.02}, "net_spin_μB": 0, "structure": "One N lies between the sites, with 1 S at 1.76 Å and 2 W at 2.05 Å. A 6-fold site of W is empty, 1.73 Å from the N. A 3-fold site of S is empty, 1.05 Å from the N. The two empty sites are 2.40 Å apart. Its largest moments, in μB, are 0.27 on W, -0.27 on W, -0.27 on W, 0.26 on W, -0.12 on W and 0.12 on W."}}, {"method": "HSE06", "charge": -2, "stable_for_fermi_levels_eV": [0.79, 1.3], "net_spin_μB": 1, "structure": "One N lies between the sites, with 1 S at 1.75 Å and 2 W at 2.05 Å. A 6-fold site of W is empty, 1.76 Å from the N. A 3-fold site of S is empty, 1.00 Å from the N. The two empty sites are 2.40 Å apart. Its largest moments, in μB, are 0.40 on W, 0.40 on W, -0.15 on W and -0.15 on W.", "energy_eV": {"HSE06": 10914.785}, "of_which_Kumagai_Oba_correction_eV": 1.153, "nearest_atoms": ["N -0.44 0.25 -0.14", "S -0.29 0.17 -1.88", "W -0.61 2.20 -0.77", "W -2.21 -0.57 -0.77", "S 0.98 -2.44 0.79", "S 2.60 0.38 0.79", "S 0.99 -2.50 -2.27", "S 2.67 0.41 -2.26", "S -2.09 -2.35 0.82", "S 0.99 3.00 0.82", "S -2.14 3.02 0.84", "S -3.69 0.34 0.84", "W 2.54 -3.35 -0.71", "W 4.17 -0.52 -0.70", "W -0.54 -3.37 -0.72", "W 2.65 2.17 -0.71"], "next_state_found": {"method": "HSE06", "higher_by_eV": {"HSE06": 0.03}, "net_spin_μB": 1, "structure": "One N lies 0.62 Å from a 3-fold site of S, with 2 W at 1.89 to 1.91 Å. A 6-fold site of W is empty, 2.23 Å from the N. Its largest moments, in μB, are 0.30 on W and 0.30 on W."}}, {"method": "HSE06", "charge": -3, "stable_for_fermi_levels_eV": [1.3, 1.51], "net_spin_μB": 0, "structure": "One N lies 0.64 Å from a 3-fold site of S, with 2 W at 1.89 to 1.90 Å. A 6-fold site of W is empty, 2.26 Å from the N.", "energy_eV": {"HSE06": 10916.082}, "of_which_Kumagai_Oba_correction_eV": 2.202, "nearest_atoms": ["N 0.88 0.51 0.48", "W 0.81 2.11 -0.52", "W 2.24 -0.36 -0.53", "S -0.87 -2.30 -1.96", "S -2.43 0.40 -1.97", "S -2.46 0.41 1.07", "S -0.88 -2.34 1.07", "S 0.96 0.55 -2.32", "S 3.86 0.42 1.05", "S 2.30 3.13 1.05", "S -0.84 3.01 1.04", "S 2.19 -2.24 1.03", "W -2.54 2.15 -0.46", "W 0.60 -3.28 -0.46", "W -2.47 -3.22 -0.46", "W -4.03 -0.53 -0.46"], "next_state_found": {"method": "HSE06", "higher_by_eV": {"HSE06": 0.13}, "net_spin_μB": 0, "structure": "One N lies 0.88 Å from a 3-fold site of S, with 1 S at 1.73 Å and 2 W at 2.06 Å. A 6-fold site of W is empty, 1.81 Å from the N."}}, {"method": "HSE06", "charge": -4, "stable_for_fermi_levels_eV": null, "net_spin_μB": 1, "structure": "One N lies 0.67 Å from a 3-fold site of S, with 2 W at 1.89 Å. A 6-fold site of W is empty, 2.19 Å from the N. Its largest moments, in μB, are 0.31 on W and 0.30 on W.", "energy_eV": {"HSE06": 10918.064}, "of_which_Kumagai_Oba_correction_eV": 3.558}, {"method": "HSE06", "charge": -5, "stable_for_fermi_levels_eV": null, "net_spin_μB": 0, "structure": "One N lies 0.70 Å from a 3-fold site of S, with 2 W at 1.89 Å. A 6-fold site of W is empty, 2.14 Å from the N.", "energy_eV": {"HSE06": 10920.552}, "of_which_Kumagai_Oba_correction_eV": 5.108}], "search": {"charges_tried": [-5, -4, -3, -2, -1, 0, 1], "r2SCAN_relaxations_in_the_small_cell": 299, "r2SCAN_relaxations_in_the_main_cell": 38, "HSE06_relaxations": 24}, "host_crystal": {"lattice": "measured (Schutte et al., Journal of Solid State Chemistry, 1987, doi:10.1016/0022-4596(87)90057-0), with the atoms relaxed in r²SCAN", "primitive_cell_Å": ["3.1530 0.0000 0.0000", "-1.5765 2.7306 0.0000", "0.0000 0.0000 12.3230"], "atoms_Å": ["W 0.0000 1.8204 3.0808", "W 1.5765 0.9102 9.2423", "S 0.0000 1.8204 7.6779", "S 1.5765 0.9102 4.6451", "S 1.5765 0.9102 1.5164", "S 0.0000 1.8204 10.8066"], "static_permittivity_in_r2SCAN_xx_yy_zz": [13.4, 13.4, 5.8], "supercells": {"small": {"atoms": 72, "nearest_image_Å": 10.9}, "main": {"atoms": 120, "nearest_image_Å": 12.6, "matrix": [[0, -4, 0], [1, 0, 1], [-5, -3, 0]], "k_point": [0.23, 0.27, 0.25]}, "large": {"atoms": 240, "nearest_image_Å": 17.6}}}, "notes_on_the_results": {"notes_with_values_in_HSE06_unless_they_name_another_method": ["N_S–v_W(-1) has another spin within 0.1 eV, so its spin is undecided.", "N_S–v_W(-3) moves, in r²SCAN, by -0.25 eV in the large cell, so its energy isn't converged with the size.", "N_S–v_W(-3) fits a point charge poorly, so its correction may be off by 0.2 eV, by a rough estimate.", "v_W(-2) has another spin within 0.1 eV, so its spin is undecided.", "v_W(-3) fits a point charge poorly, so its correction may be off by 0.2 eV, by a rough estimate."]}, "run_times": ["search of many r²SCAN relaxations, four at a time, in the small cell, 12 runs (71 to 72 atoms): 488 to 2,296 s each on 16 vCPUs (AMD EPYC).", "r²SCAN relaxation, in the main cell, 45 runs: 48 to 331 s each on 8 vCPUs (AMD EPYC, Intel Xeon).", "HSE06 band edges, in the primitive cell (6 atoms): 13 s on 32 vCPUs (AMD EPYC).", "r²SCAN band edges, in the primitive cell, 2 runs (6 atoms): 6 to 11 s each on 32 vCPUs (AMD EPYC).", "HSE06 relaxation, in the main cell, 25 runs: 6 to 39 s each on one H100.", "r²SCAN relaxation, in the large cell, 5 runs: 4 to 10 s each on one H100."]}